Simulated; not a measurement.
{"material": "amorphous Sn₄₄In₃₉Ga₁₇ oxide", "family": "amorphous oxide semiconductors", "design": {"base": "Sn", "second": "In", "second_percent": 39, "third": "Ga", "third_percent": 17, "fourth": null, "fourth_percent": 0}, "nominal_atomic_percent": {"Ga": 6.25, "In": 14.34, "O": 63.24, "Sn": 16.18}, "method": "One cell of this glass, which learned potentials quenched from the melt and DFT then relaxed. One cell's values scatter about the glass's. Springs kept the hot anions from pairing. So fast a quench leaves more disorder than a real glass has, and the composition may really crystallise or unmix. VASP then calculated the cells in r²SCAN+rVV10 at one k-point, without spin. A cell counts as relaxed if no force is over 0.15 eV/Å. A learned potential proposes how the ions follow a strain or a field, and directions in which it slides are pinned. That can leave one cell's modulus a fifth too high. The moduli are Voigt's averages, an upper bound. Neighbours are counted within 1.32 times the cation's usual distance to its three nearest anions, and their means are over the cations. The mean bond length averages each kind of bond's median. The formation energy is from the elements' crystals and molecules, whose runs had their own cutoff and k-meshes, with no correction. The electrons' responses are plain r²SCAN's. ε∞ is from our DFT code, by perturbation theory on a 3×3×3 mesh, with the cells as VASP had relaxed them. The ions' part of κ is VASP's, with Born charges from a finite field at one k-point. The spectrum is VASP's, of independent electrons on a 3×3×3 mesh, with the empty bands raised by HSE06's shift. Tauc's line is fitted where α is 30,000 to 200,000 per cm, and no gap is given where it ends well below the cells' lowest transitions. The index is at 633 nm, from our DFT code's ε∞, with that spectrum's dispersion.", "check_against_measurements": {"summary": "Against measurements on dense films and bulk glasses of oxides and oxynitrides, this method's mean error, and its root-mean-square error in a change, were: density 1% low and 5% (45 cases); Young's modulus 18% low and 21% (29 cases); index 1% high and 3% (34 cases); dielectric constant κ 3% low and 37% (76 cases); Tauc gap 13% low and 23% (31 cases, and 1 with no value). Over amorphous materials of all sorts, they were 1% high and 2% for 50 bond lengths, and 1% high and 13% for 53 coordination numbers. No formation energy or thermal conductivity was compared. Those cases had ε∞ from VASP's finite field at one k-point, so the index and κ with our DFT code's ε∞ haven't been compared with measurements.", "properties": {"density": {"bar": "met", "least_change_taken_as_resolved": "12%"}, "Young's modulus": {"bar": "missed, with an error in a change of 21% (23% among films), against a bar of 11% and 64% for predicting no change", "least_change_taken_as_resolved": "26%"}, "refractive index": {"bar": "missed, with an error in a change of 4.1% among films, against a bar of 3.5% and 19% for predicting no change", "least_change_taken_as_resolved": "7%"}, "dielectric constant κ": {"bar": "missed, with an error in a change of 37% (45% among films), against a bar of 15% and 90% for predicting no change", "least_change_taken_as_resolved": "57%"}, "mean bond length": {"bar": "missed, with an error in a change of 2.7% among films, against a bar of 2% and 22% for predicting no change", "least_change_taken_as_resolved": "4%"}, "mean coordination number": {"bar": "missed, with an error in a change of 13% (15% among films), against a bar of 10% and 69% for predicting no change", "least_change_taken_as_resolved": "17%"}}}, "atoms_in_the_cell": {"Ga": 6, "In": 14, "O": 62, "Sn": 16}, "density_g_per_cm3": 6.355, "youngs_modulus_gpa": 119.215, "mean_coordination": 5.361, "mean_bond_length_angstrom": 2.074, "formation_energy_ev_per_atom": -1.802, "static_dielectric_constant": 12.81, "refractive_index": 2.098, "bulk_modulus_gpa": 113.628, "shear_modulus_gpa": 44.982, "electronic_dielectric_constant": 4.179, "hse06_gap_between_levels_at_gamma_ev": 2.392, "failures": [], "structure_from_the_learned_potential": {"cubic_cell_side_angstrom": 10.891, "positions_angstrom": {"Ga": [[6.864, 4.146, 4.478], [5.434, 10.439, 7.964], [6.233, 2.546, 1.58], [9.848, 0.07, 5.224], [5.87, 10.38, 2.16], [3.782, 10.603, 4.27]], "In": [[10.854, 7.561, 0.708], [8.836, 4.303, 1.204], [7.643, 8.583, 6.422], [8.782, 0.351, 2.178], [1.476, 4.155, 0.945], [0.085, 1.004, 10.149], [3.665, 8.133, 1.438], [3.09, 8.208, 6.599], [5.356, 5.687, 0.269], [1.499, 3.894, 6.212], [0.869, 10.06, 2.624], [5.329, 7.251, 4.176], [10.138, 2.802, 3.966], [1.669, 0.676, 6.638]], "O": [[4.75, 9.287, 3.195], [5.683, 3.631, 3.089], [1.693, 8.095, 2.052], [8.938, 4.694, 10.016], [10.292, 6.62, 2.583], [7.238, 9.89, 1.0], [1.355, 0.043, 8.706], [0.768, 2.172, 5.237], [0.434, 9.095, 10.246], [6.446, 2.847, 5.751], [1.634, 4.785, 8.134], [7.054, 0.272, 3.339], [10.264, 3.724, 7.123], [3.858, 9.564, 8.127], [1.135, 0.581, 0.973], [2.708, 2.341, 7.155], [7.327, 5.736, 1.293], [6.627, 1.526, 10.3], [3.401, 5.011, 10.652], [5.53, 7.783, 0.623], [5.755, 5.42, 5.206], [3.417, 3.906, 5.107], [5.078, 1.083, 1.735], [4.529, 6.183, 2.478], [0.476, 5.528, 5.24], [3.471, 10.054, 0.42], [7.307, 7.89, 3.182], [7.982, 2.577, 2.126], [10.575, 3.62, 2.078], [2.975, 7.693, 10.349], [5.213, 1.376, 7.855], [9.17, 0.866, 0.287], [6.519, 10.368, 6.431], [0.734, 5.804, 10.549], [8.697, 4.338, 4.537], [9.493, 0.035, 8.813], [2.779, 10.076, 5.663], [6.299, 6.327, 9.256], [9.737, 9.233, 2.043], [0.375, 8.567, 4.299], [2.966, 3.002, 1.931], [4.794, 1.086, 4.948], [0.485, 3.038, 10.227], [1.992, 5.247, 2.774], [2.638, 0.232, 2.994], [10.395, 0.596, 3.489], [3.4, 1.793, 10.201], [5.716, 7.76, 6.263], [6.611, 9.658, 9.083], [10.11, 6.182, 8.088], [3.102, 7.262, 4.714], [7.693, 5.564, 7.271], [0.009, 10.312, 6.521], [5.703, 3.663, 0.212], [1.501, 8.198, 8.042], [8.819, 8.346, 8.088], [8.766, 1.541, 5.318], [3.774, 6.504, 7.685], [8.825, 7.079, 5.389], [8.844, 7.596, 10.71], [5.01, 3.962, 7.938], [8.642, 9.631, 4.883]], "Sn": [[2.515, 6.125, 9.256], [2.483, 9.49, 9.615], [8.324, 6.469, 9.056], [5.662, 5.86, 7.302], [3.093, 1.086, 1.154], [1.28, 6.813, 3.788], [10.706, 4.446, 8.992], [10.613, 9.279, 8.283], [6.865, 0.955, 5.183], [3.776, 4.384, 3.196], [9.335, 8.074, 3.732], [7.411, 7.78, 1.192], [5.073, 2.554, 9.525], [9.487, 5.382, 6.196], [4.501, 2.659, 6.36], [7.82, 10.882, 9.983]]}}, "structure_relaxed_by_dft": {"cubic_cell_side_angstrom": 10.871, "positions_angstrom": {"Ga": [[6.859, 4.143, 4.462], [5.406, 10.412, 7.937], [6.232, 2.554, 1.576], [9.873, 0.108, 5.23], [5.847, 10.356, 2.122], [3.79, 10.581, 4.26]], "In": [[10.826, 7.544, 0.717], [8.847, 4.337, 1.233], [7.622, 8.59, 6.424], [8.765, 0.357, 2.169], [1.497, 4.156, 0.922], [0.08, 1.001, 10.116], [3.658, 8.094, 1.461], [3.102, 8.171, 6.596], [5.335, 5.684, 0.259], [1.483, 3.859, 6.209], [0.866, 10.045, 2.609], [5.331, 7.248, 4.175], [10.128, 2.801, 3.944], [1.7, 0.646, 6.648]], "O": [[4.746, 9.259, 3.19], [5.671, 3.631, 3.079], [1.677, 8.082, 2.05], [8.918, 4.695, 10.012], [10.241, 6.6, 2.589], [7.227, 9.869, 0.97], [1.371, 0.034, 8.7], [0.735, 2.118, 5.262], [0.429, 9.071, 10.227], [6.448, 2.846, 5.746], [1.623, 4.762, 8.121], [7.032, 0.273, 3.314], [10.221, 3.706, 7.114], [3.84, 9.523, 8.142], [1.139, 0.562, 0.951], [2.709, 2.334, 7.145], [7.312, 5.735, 1.3], [6.608, 1.513, 10.256], [3.373, 5.006, 10.616], [5.522, 7.779, 0.616], [5.737, 5.413, 5.197], [3.394, 3.894, 5.092], [5.067, 1.095, 1.729], [4.536, 6.176, 2.473], [0.472, 5.5, 5.225], [3.491, 10.037, 0.452], [7.286, 7.892, 3.19], [7.991, 2.593, 2.128], [10.59, 3.644, 2.083], [2.962, 7.678, 10.356], [5.18, 1.37, 7.834], [9.154, 0.864, 0.275], [6.467, 10.344, 6.383], [0.715, 5.8, 10.523], [8.692, 4.345, 4.515], [9.476, 0.019, 8.768], [2.819, 10.04, 5.676], [6.283, 6.318, 9.239], [9.707, 9.215, 2.037], [0.372, 8.551, 4.305], [2.964, 3.002, 1.936], [4.786, 1.11, 4.915], [0.476, 3.03, 10.209], [1.998, 5.265, 2.744], [2.623, 0.235, 3.0], [10.386, 0.606, 3.465], [3.384, 1.793, 10.189], [5.689, 7.751, 6.271], [6.617, 9.627, 9.027], [10.096, 6.173, 8.07], [3.096, 7.24, 4.701], [7.678, 5.539, 7.26], [0.043, 10.256, 6.511], [5.69, 3.665, 0.199], [1.501, 8.118, 8.039], [8.803, 8.319, 8.078], [8.753, 1.561, 5.297], [3.762, 6.471, 7.677], [8.799, 7.08, 5.394], [8.83, 7.588, 10.687], [5.007, 3.953, 7.916], [8.641, 9.647, 4.893]], "Sn": [[2.475, 6.138, 9.227], [2.488, 9.483, 9.639], [8.307, 6.458, 9.043], [5.65, 5.845, 7.291], [3.087, 1.092, 1.164], [1.271, 6.798, 3.789], [10.674, 4.435, 8.977], [10.603, 9.231, 8.266], [6.861, 0.956, 5.16], [3.77, 4.39, 3.193], [9.311, 8.076, 3.742], [7.403, 7.771, 1.197], [5.052, 2.553, 9.499], [9.465, 5.374, 6.181], [4.497, 2.657, 6.336], [7.808, 10.858, 9.949]]}}, "run_times": ["melt and quench on the learned potential PET-MAD-S 1.6, 6 runs (98 to 103 atoms): 2,195 to 6,760 s each on 16 vCPUs (AMD EPYC, Intel Xeon).", "r²SCAN response to a field in our DFT code, 4 runs (98 to 103 atoms): 27 to 32 s each on one H100."]}